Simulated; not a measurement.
{"formula": "Ag6InAl2", "space_group": "C2/c", "property": "relaxed structure and formation energy", "method": {"name": "r²SCAN", "program": "dft", "known_error": "On alloys and other crystals with few anions or none in our tests, it missed measured formation enthalpies by 0.05 eV per atom and volumes by 1.5% on average. Its competing phases and elements may have used any of our builds. Put on one zero, their energies agreed within 0.13 meV per atom in nine of ten, but about one magnetic run in fifty ended in another state."}, "notes": ["A learned potential took the relaxation's first steps, and DFT finished it. No distortion of lower symmetry was looked for, except any that an order of spins or orbitals brings, so the crystal may be unstable against one.", "The hull is built from a list of measured and predicted phases of these elements, in the same method. Most of those were relaxed by a learned potential and then loosely by DFT, which in a few left the potential's cell as it was.", "In our tests the cohesive energies of 22 transition metals missed by 0.4 eV per atom on average, and a compound carries its elements' errors in proportion.", "The states at the Fermi level are averaged over about 0.1 eV.", "A label such as Ag1 counts that element's sites, in the structure's order.", "The formation energy is relative to fcc Ag, tetragonal In and fcc Al.", "Our list of phases has no other structure of this formula, so none was compared."], "values": {"formation_energy_eV_per_atom": 0.01, "energy_above_hull_meV_per_atom": 73, "cohesive_energy_eV_per_atom": 2.97, "band_gap_eV": 0.0, "states_at_fermi_level_per_eV_per_atom": 0.27, "unenhanced_sommerfeld_coefficient_mJ_per_K2_per_mol_of_atoms": 0.64, "density_g_per_cm3": 8.63, "volume_Å3_per_atom": 17.44, "magnetic_order": "none", "dimensions_of_bonding": 3, "is_polar": false, "nearest_neighbours_Å": {"Ag–Al": 2.73, "Ag–In": 2.86}, "neighbours": {"Ag1": "4 Al at 2.73 to 2.95 Å, 5 Ag at 2.77 to 2.90 Å and 1 In at 2.92 Å", "Ag2": "2 Al at 2.75 and 2.82 Å, 6 Ag at 2.83 to 3.24 Å and 3 In (1 at 2.86, 1 at 2.97 and 1 at 2.98 Å)", "Ag3": "4 Al at 2.73 to 2.90 Å, 6 Ag at 2.82 to 3.24 Å and 1 In at 3.02 Å", "In": "10 Ag at 2.86 to 3.02 Å and 2 In at 3.40 Å", "Al": "10 Ag at 2.73 to 2.95 Å"}, "shortest_distances_of_other_pairs_Å": {"Al–Al": 3.43, "In–Al": 3.48}, "lowest_mixture_of_other_formulas": [{"formula": "Ag3Al", "space_group": "R3", "share_of_atoms": 0.778, "formation_energy_eV_per_atom": -0.064, "structure_is_from": "the Materials Project"}, {"formula": "AgIn2", "space_group": "Fm-3m", "share_of_atoms": 0.167, "formation_energy_eV_per_atom": -0.066, "structure_is_by_analogy": true}, {"formula": "AgAl", "space_group": "Pmmn", "share_of_atoms": 0.056, "formation_energy_eV_per_atom": -0.043, "structure_is_from": "Alexandria"}], "energy_above_that_mixture_meV_per_atom": 73}, "structure": {"cell": {"a": 13.251, "b": 9.757, "c": 4.901, "beta": 97.7}, "sites": [["Ag", "8f", 0.0561, 0.1199, 0.0249], ["Ag", "8f", 0.1204, 0.3633, 0.309], ["Ag", "8f", 0.2295, 0.3769, 0.8516], ["In", "4e", 0, 0.6205, 0.25], ["Al", "8f", 0.165, 0.1227, 0.5907]], "relaxed_in": "r²SCAN", "before_relaxation": {"source": "a calculated one from the Alexandria database", "space_group": "C2/c", "cell": {"a": 13.093, "b": 9.72, "c": 5.173, "beta": 96.69}, "sites": [["Ag", "8f", 0.0521, 0.1258, 0.017], ["Ag", "8f", 0.124, 0.3577, 0.3144], ["Ag", "8f", 0.2284, 0.3729, 0.8446], ["In", "4e", 0, 0.6127, 0.25], ["Al", "8f", 0.1638, 0.1165, 0.5928]]}}, "notes_on_the_results": {"notes": ["The AgIn₂ in the mixture lies 19 meV per atom below a measured form, which is in space group I4/mcm (COD 1509415).", "No lower state came from starting with parallel spins."]}, "run_times": {"relaxation_and_ground_state": ["The learned potential PET-MAD, first guess at the structure, which DFT may not use (18 atoms): 11 s on 4 vCPUs (Intel Xeon).", "r²SCAN single point (18 atoms, 36 k-points, spin-polarised): 61 s on 4 vCPUs (Intel Xeon).", "r²SCAN single point, 4 runs (18 atoms): from 10 s (120 k-points, light settings) to 41 s (120 k-points, spin-polarised, light settings) on 16 vCPUs (Intel Xeon), summing to 98 s.", "r²SCAN relaxation, 2 runs (18 atoms): 58 s (288 k-points, 7 steps) and 67 s (135 k-points, 10 steps) on 16 vCPUs.", "r²SCAN single point with band energies (18 atoms, 147 k-points, bands at 221 k-points): 67 s on 16 vCPUs (Intel Xeon).", "Together these used 82 vCPU-minutes."]}}